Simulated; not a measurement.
{"material": "amorphous Tm₀.₇Al₀.₃O₀.₉₁N₀.₃₉ on SiGe₃", "family": "amorphous insulators on silicon, germanium and other cubic channels", "design": {"channel": "SiGe3", "host": "Tm", "guest": "Al", "share": 0.3, "nitrogen": 0.3}, "what": "one periodic stack of amorphous Tm₀.₇Al₀.₃O₀.₉₁N₀.₃₉ and SiGe₃(001), with two interfaces", "formula": "Al17Tm39Ge64N26O61Si24", "method": "A stack is periodic, with two abrupt interfaces on SiGe₃(001), and has no native oxide, interlayer, hydrogen or fixed charge. The insulator has just enough extra anions to take the electrons of the faces' cut bonds. The channel is an unstrained, ordered cell of eight atoms, and not a random alloy. The insulator was melted and quenched between the faces by the learned potential PET-MAD, with every mass set to 25 u, under restraints that keep the channel whole, its back bonds free of anions, the anions apart and the film unpolarised. Then r²SCAN relaxed it for up to about eight steps at one k-point, with the channel's inner planes held, and lined up the two sides by the potentials at their atoms. The insulator's edges are medians over 6 cells of the glass alone, which PET-MAD quenched and r²SCAN relaxed. They are from PBE0 with 1/ε∞ of exact exchange, in one snapshot of PET-MAD's zero-point and 300 K vibrations. The channel's edges are HSE06's at r²SCAN's lattice, with the valence edge raised as spin–orbit coupling raises r²SCAN's. The code is our DFT code, but for the channel's lattice and spin–orbit shift and the glass's ε∞, which are VASP's.", "check_against_measurements": {"summary": "This method failed its check, against internal photoemission from one group on 12 channels and photoemission from seven groups on silicon. Between channels, a change in the insulator's conduction edge over the channel's valence edge was 0.68 eV off (root mean square), where 0.5 was allowed and predicting no change gives 0.70. A change of insulator was 0.69 eV off for electrons, against 0.64, and 0.87 for holes, against 0.92. Without silica, both were about twice as far off as predicting no change. Against internal photoemission, the conduction edges of insulators other than silica lay 0.5 eV too low on silicon, on average, and 0.5 eV too high on germanium. Barriers for holes were 0.7 eV too high on average, and Al₂O₃'s and HfO₂'s on silicon 0.9 to 2.3 eV too high. Nine of the alloy channels weren't compared, SiGe among them. The channel's gap, which the barrier for electrons subtracts, is unchecked, as are the density, the permittivity and the bonds.", "properties": {}}, "known_limit": "Where our DFT code holds a lanthanide's 4f shell in the core, it uses pslibrary's PAW files with an added f projector. That projector was set by agreement with VASP, so a repeat in VASP isn't wholly independent.", "caveats": ["The potential feels no long-range field, and it sets where the ions near the interface end up, and so the interface's dipole. Melting eight pairs again in r²SCAN moved their mean barriers by up to 0.7 eV, and the standard errors leave that out.", "A stack has a gap if r²SCAN gives it over 0.3 eV at its one k-point. The others are averaged in, and the mean is unsound if they are the majority.", "The learned potential treated Tm as Lu. DFT has Tm with its 4f shell in the core, so the edges leave out any 4f levels.", "By our own rule, a cell is partly crystallised if its cations' strongest Bragg peak is over half a perfect crystal's. Glassy ones have 0.15 to 0.4 of it, and some lie between.", "The hybrid's gaps of these glasses can miss those of real films by about 2 eV either way. Silica's is 9.9 eV against a measured 8.9 (Afanas'ev and Stesmans, 2000)."], "this_stack": {"electron_barrier_ev": 1.669, "hole_barrier_ev": 1.714, "r2scan_gap_at_one_k_point_ev": 0.387}, "mean_of_all_stacks": {"electron_barrier_ev": 2.014, "hole_barrier_ev": 1.37, "percent_with_a_gap": 50.0}, "partly_crystallised": false, "strongest_bragg_peak_of_the_cations": 0.301, "mean_atom_of_the_channel_faces": {"bonds_to_insulator_anions": 1.812, "bonds_to_insulator_cations": 0.188, "bonds_along_the_face": 0.125, "share_with_under_four_bonds": 0.062}, "largest_force_left_ev_angstrom": 0.566, "quench_ps": 13.8, "structure_from_learned_potential": {"lattice_angstrom": [[11.229, 0.0, 0.0], [0.0, 11.229, 0.0], [0.0, 0.0, 31.307]], "sites_fractional": [["Ge", 0.0163, 0.9895, 0.4453], ["Ge", 0.2707, 0.3256, 0.4515], ["Ge", 0.992, 0.495, 0.4439], ["Ge", 0.272, 0.769, 0.4415], ["Ge", 0.4961, 0.9672, 0.4515], ["Ge", 0.7752, 0.2769, 0.4421], ["Ge", 0.4574, 0.4681, 0.4565], ["Ge", 0.7865, 0.7994, 0.4478], ["Ge", 0.3668, 0.1293, 0.4103], ["Ge", 0.3839, 0.6186, 0.4027], ["Ge", 0.8818, 0.1194, 0.4025], ["Ge", 0.8686, 0.6324, 0.4037], ["Si", 0.1284, 0.3902, 0.3984], ["Si", 0.131, 0.8743, 0.3969], ["Si", 0.6181, 0.387, 0.4061], ["Si", 0.6362, 0.8842, 0.4007], ["Si", 0.253, 0.0067, 0.359], ["Si", 0.2548, 0.5061, 0.3568], ["Si", 0.7521, 0.0061, 0.3574], ["Si", 0.7444, 0.5034, 0.3602], ["Ge", 0.0052, 0.2527, 0.3589], ["Ge", 0.0006, 0.7478, 0.358], ["Ge", 0.4994, 0.2502, 0.3626], ["Ge", 0.5081, 0.7522, 0.3596], ["Ge", 0.1264, 0.1236, 0.3138], ["Ge", 0.3736, 0.3764, 0.3138], ["Ge", 0.1264, 0.6236, 0.3138], ["Ge", 0.3736, 0.8764, 0.3138], ["Ge", 0.6264, 0.1236, 0.3138], ["Ge", 0.8736, 0.3764, 0.3138], ["Ge", 0.6264, 0.6236, 0.3138], ["Ge", 0.8736, 0.8764, 0.3138], ["Ge", 0.0014, 0.9986, 0.268], ["Ge", 0.2486, 0.2514, 0.268], ["Ge", 0.0014, 0.4986, 0.268], ["Ge", 0.2486, 0.7514, 0.268], ["Ge", 0.5014, 0.9986, 0.268], ["Ge", 0.7486, 0.2514, 0.268], ["Ge", 0.5014, 0.4986, 0.268], ["Ge", 0.7486, 0.7514, 0.268], ["Ge", 0.3736, 0.1236, 0.2232], ["Ge", 0.3736, 0.6236, 0.2232], ["Ge", 0.8736, 0.1236, 0.2232], ["Ge", 0.8736, 0.6236, 0.2232], ["Si", 0.1264, 0.3764, 0.2232], ["Si", 0.1264, 0.8764, 0.2232], ["Si", 0.6264, 0.3764, 0.2232], ["Si", 0.6264, 0.8764, 0.2232], ["Si", 0.2486, 0.9986, 0.1793], ["Si", 0.2486, 0.4986, 0.1793], ["Si", 0.7486, 0.9986, 0.1793], ["Si", 0.7486, 0.4986, 0.1793], ["Ge", 0.0014, 0.2514, 0.1793], ["Ge", 0.0014, 0.7514, 0.1793], ["Ge", 0.5014, 0.2514, 0.1793], ["Ge", 0.5014, 0.7514, 0.1793], ["Ge", 0.1264, 0.1236, 0.1345], ["Ge", 0.3736, 0.3764, 0.1345], ["Ge", 0.1264, 0.6236, 0.1345], ["Ge", 0.3736, 0.8764, 0.1345], ["Ge", 0.6264, 0.1236, 0.1345], ["Ge", 0.8736, 0.3764, 0.1345], ["Ge", 0.6264, 0.6236, 0.1345], ["Ge", 0.8736, 0.8764, 0.1345], ["Ge", 0.9967, 0.0029, 0.0871], ["Ge", 0.2521, 0.2444, 0.0891], ["Ge", 0.0004, 0.4989, 0.0885], ["Ge", 0.2501, 0.7497, 0.0861], ["Ge", 0.5017, 0.996, 0.0864], ["Ge", 0.7466, 0.2523, 0.0846], ["Ge", 0.5047, 0.4949, 0.0863], ["Ge", 0.7477, 0.752, 0.0904], ["Ge", 0.3656, 0.1117, 0.0407], ["Ge", 0.3712, 0.6136, 0.0414], ["Ge", 0.8656, 0.1197, 0.0376], ["Ge", 0.8565, 0.6143, 0.0461], ["Si", 0.1329, 0.3762, 0.0471], ["Si", 0.1214, 0.8782, 0.0432], ["Si", 0.6294, 0.3772, 0.0364], ["Si", 0.6315, 0.8712, 0.0431], ["Si", 0.2095, 0.0198, 0.9954], ["Si", 0.2755, 0.4571, 0.9997], ["Si", 0.7727, 0.9592, 0.9948], ["Si", 0.7267, 0.5325, 0.9911], ["Ge", 0.0118, 0.2553, 0.0008], ["Ge", 0.9762, 0.7537, 0.0062], ["Ge", 0.4795, 0.2534, 0.9981], ["Ge", 0.5225, 0.7238, 0.0012], ["Al", 0.2839, 0.6154, 0.8585], ["O", 0.1113, 0.2454, 0.6337], ["N", 0.7101, 0.3431, 0.8214], ["O", 0.8094, 0.9608, 0.8414], ["O", 0.5494, 0.3344, 0.566], ["Tm", 0.0844, 0.3563, 0.8364], ["N", 0.7392, 0.5291, 0.5363], ["O", 0.2182, 0.6844, 0.4859], ["N", 0.6024, 0.862, 0.7696], ["O", 0.6277, 0.6473, 0.7093], ["Tm", 0.0957, 0.322, 0.7317], ["Al", 0.573, 0.708, 0.7599], ["Tm", 0.8322, 0.6842, 0.6901], ["O", 0.3589, 0.8696, 0.8039], ["O", 0.6364, 0.5639, 0.8821], ["N", 0.9011, 0.3678, 0.4653], ["O", 0.5506, 0.673, 0.5647], ["O", 0.9938, 0.9862, 0.9069], ["Tm", 0.544, 0.4686, 0.8338], ["N", 0.5076, 0.8882, 0.6494], ["Tm", 0.1052, 0.832, 0.9184], ["N", 0.2458, 0.413, 0.698], ["O", 0.489, 0.3158, 0.8821], ["O", 0.9185, 0.7123, 0.7628], ["O", 0.8303, 0.4949, 0.9563], ["O", 0.7347, 0.7461, 0.6392], ["O", 0.715, 0.4044, 0.7272], ["Tm", 0.5293, 0.9586, 0.9268], ["O", 0.9942, 0.5624, 0.5749], ["O", 0.5749, 0.1132, 0.6088], ["Al", 0.1512, 0.9571, 0.5795], ["Tm", 0.9059, 0.9269, 0.5443], ["O", 0.632, 0.4995, 0.6137], ["Tm", 0.3129, 0.0474, 0.5067], ["Tm", 0.9063, 0.0802, 0.7174], ["N", 0.9663, 0.0436, 0.6533], ["Tm", 0.8183, 0.4743, 0.7919], ["N", 0.3757, 0.3627, 0.9766], ["O", 0.0123, 0.447, 0.7802], ["Tm", 0.3359, 0.423, 0.9102], ["N", 0.9196, 0.4992, 0.8586], ["Tm", 0.7831, 0.1692, 0.8465], ["O", 0.9136, 0.2714, 0.7147], ["N", 0.9005, 0.8959, 0.4733], ["O", 0.4983, 0.4667, 0.6808], ["Tm", 0.559, 0.6709, 0.6412], ["Al", 0.1251, 0.1012, 0.6609], ["Tm", 0.0486, 0.2253, 0.5104], ["Al", 0.8231, 0.3704, 0.6873], ["N", 0.2035, 0.9683, 0.6377], ["O", 0.7178, 0.2678, 0.4968], ["O", 0.1199, 0.1352, 0.9851], ["Tm", 0.3487, 0.246, 0.8342], ["O", 0.8985, 0.3286, 0.5565], ["Al", 0.3506, 0.5066, 0.6655], ["O", 0.7375, 0.258, 0.9069], ["O", 0.2949, 0.9225, 0.557], ["Tm", 0.2001, 0.9973, 0.7615], ["N", 0.3768, 0.8645, 0.4705], ["O", 0.8734, 0.8582, 0.9787], ["Tm", 0.3939, 0.0522, 0.6109], ["N", 0.1986, 0.3551, 0.5049], ["Tm", 0.768, 0.4389, 0.8938], ["N", 0.9946, 0.9518, 0.7636], ["Tm", 0.093, 0.1509, 0.914], ["Tm", 0.5274, 0.9802, 0.8201], ["N", 0.0399, 0.836, 0.5867], ["Tm", 0.8317, 0.4808, 0.5997], ["Tm", 0.3688, 0.7099, 0.5344], ["O", 0.4083, 0.983, 0.8757], ["O", 0.4679, 0.1444, 0.7898], ["O", 0.979, 0.79, 0.8642], ["O", 0.6408, 0.5776, 0.7842], ["Al", 0.5541, 0.6745, 0.9134], ["O", 0.5234, 0.1575, 0.9526], ["Tm", 0.5719, 0.3074, 0.6374], ["Al", 0.2926, 0.9066, 0.8527], ["O", 0.3506, 0.1712, 0.5575], ["O", 0.7495, 0.8291, 0.5614], ["N", 0.0503, 0.0812, 0.5578], ["Tm", 0.9233, 0.1767, 0.6031], ["Tm", 0.567, 0.9812, 0.71], ["O", 0.3561, 0.1992, 0.6539], ["Tm", 0.026, 0.5099, 0.9304], ["O", 0.6121, 0.0887, 0.8705], ["N", 0.2221, 0.2937, 0.7851], ["Tm", 0.354, 0.3645, 0.5524], ["N", 0.5163, 0.0577, 0.4976], ["Al", 0.2456, 0.3128, 0.6487], ["O", 0.2222, 0.9718, 0.9464], ["Al", 0.0229, 0.8938, 0.6426], ["Tm", 0.3639, 0.1939, 0.7236], ["Tm", 0.6214, 0.1567, 0.5431], ["O", 0.6845, 0.7365, 0.4834], ["O", 0.35, 0.6611, 0.657], ["O", 0.4906, 0.3977, 0.7629], ["N", 0.3477, 0.4561, 0.8366], ["Tm", 0.0006, 0.986, 0.8357], ["O", 0.4105, 0.6103, 0.895], ["Tm", 0.6942, 0.9274, 0.6193], ["Al", 0.3018, 0.7492, 0.7737], ["O", 0.7605, 0.9532, 0.7034], ["Al", 0.589, 0.213, 0.9053], ["O", 0.9834, 0.185, 0.8505], ["O", 0.0288, 0.6932, 0.9557], ["O", 0.2035, 0.5035, 0.9574], ["O", 0.7515, 0.1014, 0.7762], ["Al", 0.8091, 0.3939, 0.5149], ["N", 0.6226, 0.6251, 0.9693], ["O", 0.3719, 0.0004, 0.7217], ["O", 0.221, 0.6419, 0.8039], ["N", 0.4573, 0.5083, 0.5124], ["O", 0.3348, 0.4124, 0.618], ["O", 0.7745, 0.3048, 0.6386], ["Al", 0.0364, 0.804, 0.7341], ["O", 0.7177, 0.9856, 0.9476], ["O", 0.4696, 0.7936, 0.9531], ["N", 0.2434, 0.6073, 0.5684], ["Tm", 0.3175, 0.8469, 0.6778], ["N", 0.1272, 0.0823, 0.4715], ["O", 0.6255, 0.8126, 0.8916], ["O", 0.0115, 0.3081, 0.9455], ["N", 0.1555, 0.1398, 0.7164], ["Al", 0.5846, 0.4983, 0.5565], ["Al", 0.583, 0.4964, 0.7286], ["O", 0.1473, 0.5407, 0.8759], ["O", 0.1877, 0.0128, 0.8352], ["O", 0.559, 0.1815, 0.7038], ["Tm", 0.7908, 0.902, 0.7747], ["Tm", 0.1038, 0.6643, 0.6129], ["O", 0.2164, 0.2729, 0.8844], ["Tm", 0.3111, 0.4734, 0.7699], ["O", 0.4214, 0.6566, 0.7577], ["O", 0.8756, 0.51, 0.6689], ["Tm", 0.0261, 0.6389, 0.8263], ["Tm", 0.6294, 0.2461, 0.7642], ["O", 0.2368, 0.7746, 0.8745], ["N", 0.0063, 0.7652, 0.6769], ["Tm", 0.8091, 0.8669, 0.9], ["Al", 0.6938, 0.6978, 0.5374], ["O", 0.7878, 0.0648, 0.5726], ["Tm", 0.1235, 0.5484, 0.5225], ["N", 0.2008, 0.8148, 0.7361]]}, "structure_after_r2scan": {"lattice_angstrom": [[11.229, 0.0, 0.0], [0.0, 11.229, 0.0], [0.0, 0.0, 31.307]], "sites_fractional": [["Ge", 0.0053, 0.9793, 0.4539], ["Ge", 0.2788, 0.3376, 0.4526], ["Ge", 0.9976, 0.4958, 0.4478], ["Ge", 0.2709, 0.7704, 0.4434], ["Ge", 0.5106, 0.951, 0.4558], ["Ge", 0.7757, 0.2775, 0.4443], ["Ge", 0.4693, 0.4731, 0.4565], ["Ge", 0.7824, 0.7876, 0.4489], ["Ge", 0.3645, 0.1366, 0.4092], ["Ge", 0.3803, 0.6192, 0.4041], ["Ge", 0.8828, 0.1172, 0.4077], ["Ge", 0.874, 0.6234, 0.4033], ["Si", 0.1279, 0.3881, 0.3984], ["Si", 0.1278, 0.8802, 0.4019], ["Si", 0.6217, 0.3844, 0.4062], ["Si", 0.6382, 0.8786, 0.3998], ["Si", 0.2519, 0.0053, 0.3606], ["Si", 0.2545, 0.5042, 0.357], ["Si", 0.7552, 0.0068, 0.3587], ["Si", 0.7446, 0.503, 0.3598], ["Ge", 0.0035, 0.25, 0.3605], ["Ge", 0.0014, 0.7515, 0.3593], ["Ge", 0.5006, 0.2513, 0.3622], ["Ge", 0.5059, 0.7496, 0.3598], ["Ge", 0.1264, 0.1236, 0.3138], ["Ge", 0.3736, 0.3764, 0.3138], ["Ge", 0.1264, 0.6236, 0.3138], ["Ge", 0.3736, 0.8764, 0.3138], ["Ge", 0.6264, 0.1236, 0.3138], ["Ge", 0.8736, 0.3764, 0.3138], ["Ge", 0.6264, 0.6236, 0.3138], ["Ge", 0.8736, 0.8764, 0.3138], ["Ge", 0.0014, 0.9986, 0.268], ["Ge", 0.2486, 0.2514, 0.268], ["Ge", 0.0014, 0.4986, 0.268], ["Ge", 0.2486, 0.7514, 0.268], ["Ge", 0.5014, 0.9986, 0.268], ["Ge", 0.7486, 0.2514, 0.268], ["Ge", 0.5014, 0.4986, 0.268], ["Ge", 0.7486, 0.7514, 0.268], ["Ge", 0.3736, 0.1236, 0.2232], ["Ge", 0.3736, 0.6236, 0.2232], ["Ge", 0.8736, 0.1236, 0.2232], ["Ge", 0.8736, 0.6236, 0.2232], ["Si", 0.1264, 0.3764, 0.2232], ["Si", 0.1264, 0.8764, 0.2232], ["Si", 0.6264, 0.3764, 0.2232], ["Si", 0.6264, 0.8764, 0.2232], ["Si", 0.2486, 0.9986, 0.1793], ["Si", 0.2486, 0.4986, 0.1793], ["Si", 0.7486, 0.9986, 0.1793], ["Si", 0.7486, 0.4986, 0.1793], ["Ge", 0.0014, 0.2514, 0.1793], ["Ge", 0.0014, 0.7514, 0.1793], ["Ge", 0.5014, 0.2514, 0.1793], ["Ge", 0.5014, 0.7514, 0.1793], ["Ge", 0.1264, 0.1236, 0.1345], ["Ge", 0.3736, 0.3764, 0.1345], ["Ge", 0.1264, 0.6236, 0.1345], ["Ge", 0.3736, 0.8764, 0.1345], ["Ge", 0.6264, 0.1236, 0.1345], ["Ge", 0.8736, 0.3764, 0.1345], ["Ge", 0.6264, 0.6236, 0.1345], ["Ge", 0.8736, 0.8764, 0.1345], ["Ge", 0.9972, 0.0025, 0.0879], ["Ge", 0.2524, 0.2431, 0.0901], ["Ge", 0.0003, 0.4987, 0.0897], ["Ge", 0.2507, 0.7492, 0.0874], ["Ge", 0.5007, 0.9969, 0.0876], ["Ge", 0.7469, 0.2523, 0.0855], ["Ge", 0.5051, 0.4949, 0.0869], ["Ge", 0.7483, 0.7518, 0.091], ["Ge", 0.3662, 0.1121, 0.0418], ["Ge", 0.3712, 0.6153, 0.0424], ["Ge", 0.8664, 0.1202, 0.0386], ["Ge", 0.8584, 0.6138, 0.0471], ["Si", 0.1333, 0.3762, 0.0491], ["Si", 0.1224, 0.8766, 0.0443], ["Si", 0.6297, 0.3769, 0.0371], ["Si", 0.6291, 0.8721, 0.0446], ["Si", 0.2127, 0.0165, 0.9973], ["Si", 0.2752, 0.4579, 0.0025], ["Si", 0.7704, 0.9612, 0.9973], ["Si", 0.7297, 0.5317, 0.993], ["Ge", 0.0174, 0.2503, 0.0038], ["Ge", 0.9754, 0.7546, 0.0081], ["Ge", 0.4775, 0.2557, 1.0], ["Ge", 0.524, 0.7237, 0.0026], ["Al", 0.2871, 0.6227, 0.8594], ["O", 0.1083, 0.2445, 0.6262], ["N", 0.709, 0.3479, 0.8238], ["O", 0.8119, 0.9624, 0.8443], ["O", 0.5606, 0.343, 0.5682], ["Tm", 0.0734, 0.348, 0.8364], ["N", 0.7535, 0.5343, 0.5395], ["O", 0.2228, 0.6917, 0.4898], ["N", 0.5997, 0.8671, 0.7685], ["O", 0.632, 0.6487, 0.712], ["Tm", 0.09, 0.3237, 0.7312], ["Al", 0.5733, 0.7126, 0.7609], ["Tm", 0.8426, 0.6802, 0.6943], ["O", 0.3626, 0.8787, 0.8047], ["O", 0.6445, 0.568, 0.8844], ["N", 0.9055, 0.3628, 0.4677], ["O", 0.5614, 0.6691, 0.5683], ["O", 0.9981, 0.9797, 0.9107], ["Tm", 0.5364, 0.4777, 0.838], ["N", 0.512, 0.8873, 0.6523], ["Tm", 0.1132, 0.8252, 0.92], ["N", 0.2449, 0.4036, 0.6964], ["O", 0.4829, 0.3201, 0.8847], ["O", 0.9224, 0.7089, 0.7636], ["O", 0.8307, 0.4939, 0.9577], ["O", 0.7388, 0.7478, 0.6445], ["O", 0.7115, 0.4088, 0.7287], ["Tm", 0.5294, 0.9598, 0.9274], ["O", 0.0159, 0.5545, 0.583], ["O", 0.5817, 0.12, 0.613], ["Al", 0.1678, 0.9397, 0.5767], ["Tm", 0.9108, 0.9213, 0.5468], ["O", 0.6469, 0.501, 0.6175], ["Tm", 0.3202, 0.0533, 0.5085], ["Tm", 0.9312, 0.0767, 0.7112], ["N", 0.9725, 0.0388, 0.6437], ["Tm", 0.8134, 0.4787, 0.7921], ["N", 0.3743, 0.3653, 0.9789], ["O", 0.0104, 0.4491, 0.7804], ["Tm", 0.3252, 0.4261, 0.9111], ["N", 0.9317, 0.491, 0.8619], ["Tm", 0.776, 0.1665, 0.85], ["O", 0.904, 0.2655, 0.7187], ["N", 0.8933, 0.8793, 0.4773], ["O", 0.498, 0.4799, 0.6821], ["Tm", 0.5676, 0.6715, 0.6441], ["Al", 0.1365, 0.102, 0.6552], ["Tm", 0.0459, 0.2468, 0.5113], ["Al", 0.8221, 0.3694, 0.6905], ["N", 0.207, 0.9613, 0.6355], ["O", 0.7173, 0.2749, 0.4996], ["O", 0.1234, 0.131, 0.9871], ["Tm", 0.341, 0.2468, 0.8351], ["O", 0.9092, 0.332, 0.5569], ["Al", 0.3492, 0.5027, 0.6663], ["O", 0.731, 0.2588, 0.9103], ["O", 0.3158, 0.9244, 0.5582], ["Tm", 0.1987, 0.0098, 0.7623], ["N", 0.3744, 0.8734, 0.4697], ["O", 0.8686, 0.8574, 0.983], ["Tm", 0.4017, 0.0469, 0.6111], ["N", 0.206, 0.3562, 0.5057], ["Tm", 0.77, 0.4358, 0.8942], ["N", 0.9907, 0.9542, 0.7656], ["Tm", 0.09, 0.1491, 0.9152], ["Tm", 0.531, 0.9954, 0.8189], ["N", 0.0554, 0.8239, 0.5852], ["Tm", 0.8478, 0.4852, 0.6029], ["Tm", 0.3834, 0.6976, 0.5338], ["O", 0.4108, 0.9939, 0.8765], ["O", 0.4585, 0.1552, 0.7897], ["O", 0.9839, 0.7882, 0.866], ["O", 0.6376, 0.5822, 0.7871], ["Al", 0.5601, 0.6763, 0.9151], ["O", 0.5192, 0.1582, 0.9551], ["Tm", 0.5761, 0.3149, 0.6389], ["Al", 0.2976, 0.9153, 0.8535], ["O", 0.3799, 0.1745, 0.5561], ["O", 0.7599, 0.8258, 0.5663], ["N", 0.0807, 0.0696, 0.5454], ["Tm", 0.9102, 0.1862, 0.6051], ["Tm", 0.5616, 0.9933, 0.7107], ["O", 0.3261, 0.1812, 0.6535], ["Tm", 0.0252, 0.5093, 0.9318], ["O", 0.6098, 0.0899, 0.8749], ["N", 0.2172, 0.2866, 0.7838], ["Tm", 0.3646, 0.3745, 0.5527], ["N", 0.5272, 0.052, 0.4979], ["Al", 0.2404, 0.3113, 0.6456], ["O", 0.23, 0.9662, 0.9492], ["Al", 0.037, 0.8886, 0.6404], ["Tm", 0.3563, 0.2065, 0.7231], ["Tm", 0.6181, 0.1605, 0.5452], ["O", 0.6775, 0.7383, 0.4867], ["O", 0.3241, 0.657, 0.6587], ["O", 0.4854, 0.407, 0.7648], ["N", 0.3371, 0.4576, 0.8376], ["Tm", 0.002, 0.9786, 0.8379], ["O", 0.421, 0.608, 0.8928], ["Tm", 0.7076, 0.9302, 0.6262], ["Al", 0.3038, 0.7576, 0.7756], ["O", 0.7587, 0.9742, 0.7023], ["Al", 0.5821, 0.2165, 0.9077], ["O", 0.9782, 0.1808, 0.8544], ["O", 0.0225, 0.6936, 0.9575], ["O", 0.2006, 0.505, 0.9612], ["O", 0.7037, 0.0936, 0.7866], ["Al", 0.8131, 0.3975, 0.5162], ["N", 0.6253, 0.625, 0.9722], ["O", 0.3668, 0.0107, 0.7216], ["O", 0.2222, 0.6497, 0.8056], ["N", 0.4723, 0.5127, 0.5129], ["O", 0.3521, 0.4005, 0.6205], ["O", 0.7827, 0.3044, 0.6403], ["Al", 0.0377, 0.8079, 0.7365], ["O", 0.7184, 0.9878, 0.95], ["O", 0.4705, 0.7898, 0.954], ["N", 0.2662, 0.59, 0.5692], ["Tm", 0.3162, 0.8483, 0.6806], ["N", 0.1048, 0.0606, 0.4961], ["O", 0.6308, 0.8138, 0.8951], ["O", 0.0117, 0.3046, 0.9495], ["N", 0.1329, 0.135, 0.7128], ["Al", 0.5987, 0.5013, 0.5597], ["Al", 0.5799, 0.5025, 0.731], ["O", 0.1533, 0.5604, 0.8818], ["O", 0.1884, 0.0202, 0.8383], ["O", 0.5476, 0.2005, 0.7032], ["Tm", 0.7842, 0.9189, 0.7745], ["Tm", 0.1352, 0.6592, 0.6174], ["O", 0.2062, 0.2794, 0.8856], ["Tm", 0.3042, 0.4798, 0.7716], ["O", 0.4204, 0.662, 0.7586], ["O", 0.8847, 0.5045, 0.6733], ["Tm", 0.0296, 0.6359, 0.8276], ["Tm", 0.6195, 0.2548, 0.7662], ["O", 0.2496, 0.7816, 0.876], ["N", 0.0107, 0.7715, 0.6789], ["Tm", 0.8142, 0.8664, 0.9028], ["Al", 0.7018, 0.6999, 0.5403], ["O", 0.7943, 0.0713, 0.5703], ["Tm", 0.1282, 0.5556, 0.5256], ["N", 0.2006, 0.8228, 0.7391]]}, "definitions": "The barrier for holes is the channel's valence edge less the insulator's, and that for electrons is the insulator's conduction edge less the channel's. By our own rule, the glass's valence edge passes over one filled level for every 20 anions, which in oxides usually puts it 0.2 to 0.7 eV under the highest, and with nitrogen can put it further. Its conduction edge passes over up to as many empty levels that are spread over fewer than ten atoms.", "run_times": ["r²SCAN and HSE06 on the channel's crystal in our DFT code (8 atoms): 227 s on 16 vCPUs (AMD EPYC).", "melt, quench and vibrations of the glass with PET-MAD, 6 runs (106 atoms): 1,789 to 2,173 s each on 4 vCPUs (AMD EPYC).", "r²SCAN relaxation of the glass in our DFT code, 6 runs (106 atoms): 152 to 330 s each on 16 vCPUs (AMD EPYC, Intel Xeon).", "levels of the glass in our DFT code, once with HSE06 and twice with dielectric-dependent PBE0, 6 runs (106 atoms): 190 to 588 s each on 16 vCPUs (AMD EPYC, Intel Xeon).", "melt and quench of the insulator on the channel with PET-MAD, 10 runs (231 atoms): 570 to 1,096 s each on 16 vCPUs (AMD EPYC, Intel Xeon).", "r²SCAN relaxation of the stack in our DFT code, 10 runs (231 atoms): 243 to 454 s each on 16 vCPUs (AMD EPYC)."]}